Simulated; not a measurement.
{"formula": "Cu2Al2Te3Se", "space_group": "C2", "property": "self-trapping of a carrier as a small polaron", "of": {"carrier": "hole"}, "method": {"name": "r²SCAN+rVV10 supercell at one k-point, searched from several distortions in PBEsol, with the carrier's self-interaction avoided by taking its energy from an orbital of the distorted, neutral cell and its forces from a run with a twentieth of it", "program": "VASP 6.6.1, with our DFT code for the permittivities", "known_error": "In 34 cases in oxides and halides, of which only three were free holes, it agreed with measurement on whether a carrier traps itself."}, "notes": ["A starting distortion around a single atom was calculated for Cu, Te and Se, and for no other element.", "Only a few of the crystal's bonds and sites were distorted, so a trap elsewhere isn't ruled out.", "The values leave out spin–orbit coupling.", "The remaining notes are on the crystal's structure and ground state.", "r²SCAN+rVV10 puts Cu's and Ag's filled d levels too high, so such a compound's gap is typically 0.6 to 1.1 eV too narrow, and can close."], "values": {"trapping_energy_eV": 0.0}, "structure": {"cell": {"a": 13.076, "b": 5.901, "c": 5.909, "beta": 116.39}, "sites": [["Cu", "4c", 0.1195, 0, 0.8569], ["Al", "4c", 0.1204, 0.474, 0.3827], ["Te", "2a", 0, 0.7421, 0], ["Te", "4c", 0.2498, 0.7359, 0.7594], ["Se", "2b", 0, 0.236, 0.5]], "relaxed_in": "r²SCAN+rVV10", "starting_structure": "a calculated one from the Open Quantum Materials Database"}, "ground_state": {"method": "r²SCAN+rVV10", "program": "our DFT code", "energy_above_hull_meV_per_atom": 13, "magnetic_order": "none"}, "notes_on_the_results": {"notes": ["The supercell has 48 atoms, and its images lie 11.0 Å apart. In that cell, at one mean-value k-point, away from Γ, VASP relaxed seven starting distortions with PBEsol, in which none bound the hole, and then the likeliest of them with r²SCAN+rVV10. In r²SCAN+rVV10, at that k-point, the undistorted cell's highest filled orbital is 54% on Cu, 36% on Te and 8% on Se, counting only what lies within spheres about the atoms.", "No self-trapped hole was found. From the likeliest starting structure it spread too far to count as localised in both functionals, even when the forces that it exerts on the atoms were artificially increased. So the trapping energy is given as 0. A large polaron, wider than the cell, isn't ruled out."]}, "run_times": {"this_property": ["Our DFT code, r²SCAN single point, 2 runs (8 atoms): 12 s (48 k-points) and 21 s (200 k-points) on 4 vCPUs (AMD EPYC).", "Our DFT code, r²SCAN single point with band energies, 2 runs (8 atoms, 48 k-points): 11 s (bands at 20 k-points) and 24 s (bands at 106 k-points) on 4 vCPUs (AMD EPYC).", "Our DFT code, r²SCAN DFPT Γ-point phonons, permittivity and Born charges with their ground state (8 atoms, 128 k-points, further k-points of its own for the field's response): 1.7 min on 16 vCPUs (AMD EPYC)."]}}